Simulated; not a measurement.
{"material": "amorphous SiO₂/largely crystalline HfO₂ with an oxide layer of 75% Nb and 25% Y", "family": "dipole layers between amorphous silica and largely crystalline hafnia", "design": {"dopant": "Y", "codopant": "Nb", "share": 75}, "added_cations_1e14_per_cm2": {"Nb": 5.44, "Y": 1.81}, "method": "Learned potentials made this structure. NEP89 quenched the two films, and PET-MAD relaxed them, and then, with every mass set to 25 u, melted the middle of the stack at 5000 K, held it at 3200 K for 4.5 ps, cooled it to 1400 K in 9 ps and then to 100 K, and relaxed it. r²SCAN at 500 eV (PAW, Γ point, dipole correction) then relaxed it for up to 12 steps, towards 0.12 eV/Å. Atoms tagged 0 stayed where the potentials put them, and those tagged 2 moved as one body. The undoped stacks' and crystalline oxides' values were calculated beforehand in the DFT code, with the same PAW files. A threshold shift is the vacuum step of a blank, which is the same stack with a layer of HfO₂, less this stack's.", "check_against_measurements": "This method missed its check: for six elements, differences between mean shifts were 0.32 V off, where 0.25 was allowed and predicting no change gives 0.44. That supports a large change's direction, and not its size. The other quantities are unchecked. No measured shift was compared for Nb. Measured with Y alone, in other stacks: −0.14 V for 0.1 nm of its oxide, and −0.22 V for 0.7 nm (Zheng et al., IEEE Transactions on Electron Devices, 2022).", "limits": "There is no silicon channel, gate metal or fixed charge, and the layer was put at the interface by hand. The potentials have no explicit long-range electrostatics. PET-MAD's energies favour large dipoles more than r²SCAN's do, so it probably exaggerates differences between layers. The slab's free faces can set its gap. The melt's height is fixed by an assumed volume for each oxide, which the added thickness mostly repeats.", "note": "This is one small glass. Its step scatters from glass to glass by 0.6 to 1.2 V, depending on the layer, so only the mean of many is a prediction. A state's shares are as the DFT code divides it among the atoms, and another division would give other shares.", "zero_of_the_shifts": "The blank only adds HfO₂ to HfO₂, which should shift nothing, yet its vacuum step lies 0.26 ± 0.05 V from that of the stack with no layer, for an unknown cause. So the zero of these shifts is unsure by about that much, and those from the blank were mostly more negative than the measured ones. This layer's mean shift is negative from the blank and positive from the stack with no layer, so the calculation doesn't show which way it moves a threshold.", "threshold_shift_of_all_cells_V": {"mean": -0.268, "standard_error": 0.062, "cells": 126, "mean_from_the_stack_with_no_layer": 0.007}, "r2SCAN": {"vacuum_step_hafnia_less_silica_eV": -1.864, "slab_gap_eV": 3.347, "highest_filled_state_shares": {"Si": 0.0, "O": 0.94, "Hf": 0.04, "Nb": 0.0, "Y": 0.01}, "lowest_empty_state_shares": {"Si": 0.01, "O": 0.33, "Hf": 0.05, "Nb": 0.62, "Y": 0.0}, "threshold_shift_V": -0.44, "largest_force_left_eV_per_angstrom": 0.059, "dopants": {"Nb": {"effective_coordination_number": 4.84, "oxygen_bond_angstrom": 1.93, "share_of_its_oxygens_on_Si": 0.38, "share_of_its_oxygens_on_Hf": 0.59}, "Y": {"effective_coordination_number": 5.52, "oxygen_bond_angstrom": 2.266, "share_of_its_oxygens_on_Si": 0.2, "share_of_its_oxygens_on_Hf": 0.7}}, "Si_O_Si_bridges": 39, "oxygens_on_one_Si": 18, "O_O_bonds": 0}, "structure_from_the_learned_potentials": {"cell_angstrom": [10.5, 10.5, 30.0], "elements": "Si O Si Si Si O O Si O O Si O O O O O Si O Si O O O O Si O Si Si O O O O Si O O O Si Si Si O O O Si Si Si Si O Si O O O O O O Si O O Si O O O O O O O O O Si O O Si O O Hf Hf O O O O Hf O Hf O O O O O O O Hf O O O O Hf Hf O O O Hf Hf O O Hf Hf O O O Hf O O O O O O O Hf Hf O Hf O O O O O O O O Hf O Hf O Hf Hf O O Hf O Hf O Hf O Hf Hf O Nb Y O O O O Nb O Nb O O O O Nb O O Nb Nb O Y O O O O O O", "tags": "00010100000110000111010101100011010000111011011010101100001101001110101121222121112211121121222212212221221122112221221111221112121121122122111111111111111111111111111111", "positions_angstrom": [[4.517, 4.554, 6.404], [3.075, 4.313, 7.097], [4.161, 9.939, 6.421], [8.017, 6.053, 14.493], [8.043, 7.101, 6.486], [4.027, 0.896, 10.516], [4.951, 3.144, 5.747], [3.866, 0.668, 8.902], [1.1, 3.578, 8.764], [8.564, 9.489, 8.852], [5.426, 1.963, 6.764], [1.447, 10.157, 14.529], [1.007, 2.289, 15.016], [9.339, 2.092, 8.492], [1.422, 2.11, 6.656], [8.844, 5.83, 5.89], [1.598, 0.598, 7.237], [7.554, 7.17, 13.381], [3.654, 1.819, 11.825], [0.284, 8.683, 10.457], [9.036, 8.365, 6.548], [3.088, 4.989, 14.023], [6.899, 2.22, 7.33], [9.172, 2.0, 11.603], [2.257, 0.732, 8.716], [4.604, 7.229, 10.951], [9.261, 9.473, 10.391], [7.51, 6.721, 7.984], [4.508, 1.939, 8.118], [8.569, 0.456, 6.595], [5.838, 4.088, 18.671], [1.599, 7.847, 11.13], [5.689, 4.797, 7.51], [3.165, 8.014, 10.525], [2.621, 10.382, 6.201], [6.006, 6.187, 8.283], [9.541, 4.578, 6.605], [8.461, 1.982, 7.111], [5.666, 8.213, 11.7], [5.48, 6.385, 9.82], [8.238, 8.718, 11.395], [9.264, 9.726, 7.385], [7.266, 3.433, 13.458], [1.762, 1.19, 20.884], [1.624, 3.633, 7.211], [2.287, 1.51, 12.673], [1.063, 8.695, 14.121], [5.227, 0.574, 5.949], [8.374, 4.594, 13.827], [0.638, 4.596, 6.346], [4.108, 6.1, 11.999], [5.017, 7.252, 7.562], [9.232, 0.554, 10.847], [7.064, 8.494, 12.511], [9.304, 4.631, 8.239], [4.519, 5.859, 5.413], [5.155, 7.275, 5.936], [0.322, 10.137, 7.43], [7.215, 8.32, 15.989], [6.831, 9.851, 13.447], [6.736, 7.377, 5.552], [10.085, 1.77, 12.91], [4.384, 8.617, 5.514], [4.37, 9.854, 8.06], [6.768, 5.78, 15.513], [9.785, 3.23, 10.693], [1.023, 2.301, 13.409], [8.979, 3.137, 6.089], [1.479, 6.184, 11.171], [10.008, 3.449, 9.124], [4.91, 1.57, 12.847], [7.737, 2.61, 12.11], [3.691, 2.894, 23.067], [9.812, 5.958, 17.389], [8.934, 1.484, 22.582], [3.693, 1.522, 24.542], [1.944, 4.012, 22.765], [2.319, 5.216, 20.084], [0.192, 2.898, 23.062], [7.233, 7.974, 20.94], [5.494, 8.366, 20.038], [3.663, 8.042, 20.883], [5.44, 1.484, 22.581], [3.689, 6.782, 24.512], [8.548, 9.929, 18.593], [8.102, 6.877, 18.437], [0.048, 7.702, 20.783], [1.946, 9.269, 22.753], [5.516, 4.732, 20.612], [1.221, 2.681, 20.606], [7.192, 4.343, 24.586], [7.503, 5.116, 20.647], [3.688, 4.34, 24.587], [0.195, 8.152, 23.033], [5.44, 5.49, 24.151], [8.94, 4.009, 22.77], [6.807, 2.785, 20.786], [3.698, 9.578, 24.571], [8.944, 0.228, 24.159], [0.119, 9.859, 18.728], [5.44, 4.01, 22.775], [0.194, 4.343, 24.58], [7.194, 8.149, 23.038], [4.498, 3.006, 17.325], [0.191, 6.782, 24.505], [5.437, 6.737, 22.559], [9.904, 2.641, 18.88], [8.746, 6.699, 20.396], [5.449, 9.267, 22.756], [1.944, 6.742, 22.555], [1.8, 8.638, 18.847], [5.704, 8.864, 18.124], [7.189, 1.524, 24.543], [0.196, 9.58, 24.571], [0.194, 1.523, 24.532], [8.21, 3.508, 19.283], [3.696, 8.15, 23.035], [7.189, 6.783, 24.514], [5.086, 1.484, 20.451], [4.846, 7.289, 14.608], [6.203, 0.114, 16.311], [0.758, 0.658, 17.457], [8.936, 6.739, 22.556], [7.198, 9.579, 24.577], [4.123, 3.241, 20.913], [2.658, 3.019, 17.9], [9.853, 5.156, 19.503], [1.943, 5.49, 24.144], [5.142, 1.452, 18.445], [7.189, 2.896, 23.068], [7.662, 1.917, 17.977], [6.479, 5.792, 17.614], [8.941, 5.49, 24.146], [3.251, 0.694, 20.533], [8.968, 0.153, 15.906], [5.447, 0.228, 24.16], [1.948, 1.486, 22.58], [1.166, 3.945, 18.954], [8.944, 9.267, 22.754], [1.947, 0.228, 24.157], [1.671, 7.637, 15.261], [1.925, 7.085, 20.266], [5.08, 8.755, 16.112], [1.3, 6.33, 18.053], [4.846, 5.467, 14.571], [9.797, 2.174, 16.642], [1.136, 3.825, 12.806], [0.205, 4.223, 17.051], [4.79, 4.797, 16.372], [9.219, 6.469, 15.502], [2.276, 7.77, 17.064], [10.218, 8.295, 17.192], [6.893, 0.212, 18.141], [1.641, 8.278, 12.677], [4.381, 10.036, 14.652], [5.882, 4.33, 13.389], [8.086, 4.565, 17.528], [8.983, 8.863, 15.783], [6.249, 10.356, 20.062], [5.425, 6.42, 19.416], [5.752, 0.769, 14.36], [2.547, 4.903, 12.177], [3.457, 3.41, 11.403], [2.483, 0.815, 15.885], [0.64, 0.116, 20.504], [4.418, 2.005, 15.637], [3.196, 9.455, 16.83], [3.979, 7.106, 17.076], [7.074, 2.28, 14.594], [9.922, 8.597, 14.138]]}, "structure_after_r2SCAN": {"cell_angstrom": [10.5, 10.5, 30.0], "elements": "Si O Si Si Si O O Si O O Si O O O O O Si O Si O O O O Si O Si Si O O O O Si O O O Si Si Si O O O Si Si Si Si O Si O O O O O O Si O O Si O O O O O O O O O Si O O Si O O Hf Hf O O O O Hf O Hf O O O O O O O Hf O O O O Hf Hf O O O Hf Hf O O Hf Hf O O O Hf O O O O O O O Hf Hf O Hf O O O O O O O O Hf O Hf O Hf Hf O O Hf O Hf O Hf O Hf Hf O Nb Y O O O O Nb O Nb O O O O Nb O O Nb Nb O Y O O O O O O", "tags": "00010100000110000111010101100011010000111011011010101100001101001110101121222121112211121121222212212221221122112221221111221112121121122122111111111111111111111111111111", "positions_angstrom": [[4.517, 4.554, 6.404], [3.075, 4.313, 7.097], [4.161, 9.939, 6.421], [8.145, 5.872, 14.205], [8.043, 7.101, 6.486], [4.071, 0.804, 10.492], [4.951, 3.144, 5.747], [3.866, 0.668, 8.902], [1.1, 3.578, 8.764], [8.564, 9.489, 8.852], [5.426, 1.963, 6.764], [1.491, 9.992, 14.404], [1.143, 2.165, 14.893], [9.339, 2.092, 8.492], [1.422, 2.11, 6.656], [8.844, 5.83, 5.89], [1.598, 0.598, 7.237], [7.66, 7.01, 13.14], [3.732, 1.774, 11.752], [0.371, 8.567, 10.284], [9.036, 8.365, 6.548], [3.175, 4.788, 13.894], [6.899, 2.22, 7.33], [9.272, 1.882, 11.514], [2.257, 0.732, 8.716], [4.659, 7.159, 10.907], [9.378, 9.388, 10.309], [7.51, 6.721, 7.984], [4.508, 1.939, 8.118], [8.569, 0.456, 6.595], [5.995, 3.892, 18.366], [1.686, 7.743, 10.95], [5.689, 4.797, 7.51], [3.258, 7.911, 10.382], [2.621, 10.382, 6.201], [6.006, 6.187, 8.283], [9.541, 4.578, 6.605], [8.461, 1.982, 7.111], [5.749, 8.151, 11.585], [5.512, 6.275, 9.813], [8.359, 8.624, 11.285], [9.264, 9.726, 7.385], [7.343, 3.28, 13.233], [1.901, 0.958, 20.553], [1.624, 3.633, 7.211], [2.372, 1.443, 12.591], [1.151, 8.544, 13.92], [5.227, 0.574, 5.949], [8.488, 4.431, 13.504], [0.638, 4.596, 6.346], [4.166, 6.051, 11.994], [5.017, 7.252, 7.562], [9.466, 0.453, 10.774], [7.171, 8.381, 12.36], [9.304, 4.631, 8.239], [4.519, 5.859, 5.413], [5.155, 7.275, 5.936], [0.322, 10.137, 7.43], [7.325, 8.091, 15.761], [6.982, 9.716, 13.308], [6.736, 7.377, 5.552], [10.148, 1.705, 12.857], [4.384, 8.617, 5.514], [4.37, 9.854, 8.06], [6.895, 5.575, 15.21], [9.836, 3.188, 10.686], [1.105, 2.236, 13.3], [8.979, 3.137, 6.089], [1.561, 6.087, 11.012], [10.008, 3.449, 9.124], [5.02, 1.546, 12.712], [7.774, 2.375, 11.929], [3.829, 2.652, 22.728], [9.968, 5.748, 17.089], [9.073, 1.241, 22.242], [3.832, 1.279, 24.202], [2.082, 3.769, 22.426], [2.505, 5.003, 19.738], [0.331, 2.655, 22.723], [7.374, 7.76, 20.61], [5.63, 8.159, 19.725], [3.802, 7.806, 20.557], [5.578, 1.241, 22.242], [3.827, 6.539, 24.173], [8.678, 9.692, 18.322], [8.245, 6.667, 18.12], [0.182, 7.492, 20.455], [2.084, 9.026, 22.414], [5.648, 4.537, 20.301], [1.371, 2.453, 20.286], [7.33, 4.1, 24.246], [7.634, 4.904, 20.341], [3.826, 4.097, 24.248], [0.333, 7.909, 22.694], [5.578, 5.247, 23.812], [9.078, 3.766, 22.431], [6.936, 2.566, 20.473], [3.836, 9.335, 24.232], [9.083, -0.015, 23.82], [0.247, 9.617, 18.46], [5.578, 3.767, 22.436], [0.332, 4.1, 24.241], [7.333, 7.906, 22.698], [4.633, 2.851, 17.051], [0.329, 6.539, 24.166], [5.575, 6.494, 22.22], [10.037, 2.446, 18.592], [8.882, 6.483, 20.07], [5.587, 9.024, 22.417], [2.082, 6.499, 22.216], [1.951, 8.429, 18.549], [5.832, 8.687, 17.839], [7.327, 1.281, 24.203], [0.334, 9.337, 24.232], [0.332, 1.28, 24.193], [8.337, 3.306, 18.988], [3.834, 7.907, 22.696], [7.327, 6.54, 24.174], [5.219, 1.274, 20.124], [5.009, 7.156, 14.342], [6.341, -0.068, 16.041], [0.872, 0.444, 17.23], [9.074, 6.496, 22.217], [7.336, 9.336, 24.237], [4.258, 3.026, 20.579], [2.788, 2.768, 17.595], [10.0, 4.956, 19.198], [2.081, 5.247, 23.805], [5.297, 1.261, 18.135], [7.327, 2.653, 22.729], [7.798, 1.713, 17.709], [6.627, 5.592, 17.292], [9.08, 5.247, 23.807], [3.387, 0.467, 20.189], [9.051, -0.047, 15.688], [5.585, -0.015, 23.821], [2.086, 1.243, 22.24], [1.315, 3.726, 18.645], [9.082, 9.024, 22.415], [2.085, -0.015, 23.818], [1.78, 7.429, 14.984], [2.063, 6.863, 19.939], [5.211, 8.591, 15.828], [1.441, 6.143, 17.77], [4.961, 5.335, 14.27], [9.899, 1.964, 16.388], [1.181, 3.756, 12.688], [0.357, 4.022, 16.775], [4.927, 4.61, 16.069], [9.344, 6.268, 15.217], [2.425, 7.567, 16.771], [10.346, 8.087, 16.914], [7.041, 0.006, 17.871], [1.764, 8.207, 12.478], [4.495, 9.898, 14.385], [5.981, 4.194, 13.094], [8.236, 4.358, 17.228], [9.081, 8.666, 15.546], [6.399, 10.151, 19.775], [5.584, 6.219, 19.099], [5.863, 0.65, 14.176], [2.596, 4.811, 12.059], [3.512, 3.342, 11.27], [2.6, 0.65, 15.708], [0.764, -0.114, 20.228], [4.556, 1.806, 15.412], [3.332, 9.255, 16.562], [4.129, 6.906, 16.79], [7.18, 2.194, 14.433], [10.016, 8.411, 13.897]]}, "run_times": ["melt and quench of 2 cells with the learned potential PET-MAD, 64 runs (170 atoms): 3,307 to 7,091 s each on 4 vCPUs (AMD EPYC, Intel Xeon).", "r²SCAN relaxation, 127 runs (170 atoms): 112 to 1,051 s each on 16 vCPUs (AMD EPYC, Intel Xeon).", "HSE06 single point, 4 runs (170 atoms): 429 to 949 s each on 16 vCPUs (AMD EPYC, Intel Xeon)."]}